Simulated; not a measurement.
{"formula": "MgZnMnF6", "space_group": "P-31c", "property": "magnetic ground state among collinear orders", "method": {"name": "r²SCAN+U (U = 1.7 eV on Mn)", "program": "dft", "known_error": "On oxides and halides with a U in our tests, it told rightly whether a magnet has a net moment or is an antiferromagnet in 158 of 184, missed measured ordered moments by 0.3 μB on average, and gave an order to 10 of 11 that really have none. Its competing phases and elements may have used one too. Put on one zero, their energies agreed within 0.13 meV per atom in nine of ten, but about one magnetic run in fifty ended in another state."}, "notes": ["The moments are spins alone, and a site's is that within a sphere whose radius is about 0.4 of its atom's shortest bond.", "In our tests on five chlorides and bromides, the gap in r²SCAN with a U was up to 1.5 eV too narrow. We have tested no fluoride, whose gap may be several eV too narrow."], "caution": "Some of these results are doubtful; see the notes after them.", "structure": {"cell": {"a": 5.161, "c": 9.139}, "sites": [["Mg", "2c", "1/3", "2/3", 0.25], ["Zn", "2d", "2/3", "1/3", 0.25], ["Mn", "2b", 0, 0, 0], ["F", "12i", 0.0067, 0.3462, 0.1329]], "relaxed_in": "r²SCAN+U (U = 1.7 eV on Mn)", "starting_structure": "a calculated one from the Alexandria database"}, "values": {"magnetic_order": "antiferromagnetic", "kind_of_order_is_decided_in_this_method": false, "net_moment_μB_per_formula_unit": 0.0, "site_moments_μB": {"Mn": [4.31, -4.31]}, "list_of_orders": [{"order": "the ground state's order (spins opposed in all of the Mn–Mn pairs at 4.57 Å and none at 5.16 Å)", "energy_meV_per_magnetic_atom": -0.4}, {"order": "spins opposed in none of the Mn–Mn pairs at 4.57 Å and 2/3 at 5.16 Å", "energy_meV_per_magnetic_atom": -0.2}, {"order": "spins opposed in half of the Mn–Mn pairs at 4.57 Å and none at 5.16 Å", "energy_meV_per_magnetic_atom": -0.2}, {"order": "spins opposed in half of the Mn–Mn pairs at 4.57 Å and 2/3 at 5.16 Å", "energy_meV_per_magnetic_atom": -0.2}, {"order": "parallel spins", "energy_meV_per_magnetic_atom": 0}]}, "ground_state": {"method": "r²SCAN+U", "program": "dft", "energy_above_hull_meV_per_atom": 19}, "notes_on_the_results": {"notes": ["By their coarse meshes of k-points, the list's energies can be several meV off.", "The lowest orders that were compared lie within 1 meV per magnetic atom of each other, so in this method the crystal would order only below about 10 K, if at all, unless other pairs of spins couple more strongly.", "The magnetic order is undecided, since the lowest states are too close to rank with confidence. One of them has a net moment of 5.0 μB per formula unit, and the values are for another. Spins are opposed in all of the Mn–Mn pairs at 4.57 Å and in none at 5.16 Å. The spins form alternating (001) layers, 4.6 Å apart.", "This is the lowest state found from seven collinear starts. The list's distances and energies, per Mn, are from rougher runs with fewer k-points, on the structure relaxed from parallel spins. With the full k-points, and relaxed only where that promised a gain, this state lies 0.4 meV per Mn below parallel spins. Relaxing this order promised next to no gain, so its structure is the one to which the parallel start relaxed. The gap depends on the order: in r²SCAN+U and on the same k-points, another state, with a net moment of 5.0 μB per formula unit, has a gap that is 0.37 eV narrower. The list leaves out further states, from −0.2 up."]}}